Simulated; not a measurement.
{"formula": "BaOsO5", "space_group": "Imm2", "property": "band gap", "method": {"name": "HSE06, without phonons or spin–orbit coupling, but for the values that name the coupling", "program": "dft", "known_error": "In our tests on 13 compounds of Ru, Rh or Os without moments, to which it gave under 2.3 eV, HSE06's gap was always wider than the measured one, by 0.35 eV on average."}, "notes": ["The change that spin–orbit coupling makes to the gap is from HSE06 made self-consistent with it."], "values": {"band_gap_eV": 2.68, "gap_type": "direct", "valence_top_at": "Γ", "conduction_bottom_at": "Γ", "least_direct_gap_eV": 2.68, "band_gap_with_spin_orbit_eV": 2.65, "least_direct_gap_with_spin_orbit_eV": 2.65}, "structure": {"cell": {"a": 6.467, "b": 8.643, "c": 4.605}, "sites": [["Ba", "2a", 0, 0, 0], ["Os", "2b", 0, 0.5, 0.0698], ["O", "2b", 0, 0.5, 0.4451], ["O", "4c", 0.2254, 0, 0.4954], ["O", "4d", 0, 0.3034, 0.9586]], "relaxed_in": "r²SCAN", "starting_structure": "a calculated one from the Alexandria database"}, "ground_state": {"method": "r²SCAN", "program": "dft", "energy_above_hull_meV_per_atom": 50, "band_gap_eV": 1.66, "band_gap_with_spin_orbit_eV": 1.62, "magnetic_order": "none"}, "notes_on_the_results": {"notes": ["The remaining notes are on the crystal's structure and ground state.", "The crystal lies 50 meV per atom above another structure of this formula, one from our own calculations in space group R32."]}, "run_times": {"this_property": ["HSE06 single point with band energies (7 atoms, 75 k-points, bands at 5 k-points): 12 s on 16 vCPUs (Intel Xeon).", "HSE06 single point (7 atoms, 36 k-points): 5 s on 16 vCPUs (Intel Xeon).", "HSE06+SOC single point (7 atoms, 36 k-points): 34 s on 16 vCPUs (Intel Xeon).", "Together these used 14 vCPU-minutes."]}}